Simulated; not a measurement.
{"formula": "Ti3Ir2In3", "space_group": "P-62m", "property": "plasma frequency and Fermi velocity", "method": {"name": "r²SCAN", "program": "The DFT code and BoltzTraP2 26.3.1", "known_error": "In our tests on 28 metals, its plasma frequencies missed the measured ones by 13% in the median and were mostly too high, most of all in the magnets Fe and FeSn, at 1.7 and 2.6 times the measured."}, "notes": ["BoltzTraP2 interpolated the bands from 144 irreducible k-points. The sums over the Fermi surface are at 300 K, without spin–orbit coupling. The plasma frequency is Drude's, unscreened. All electrons are taken to have one mean free path λ, which isn't calculated. Correlations that make electrons heavier are left out."], "structure": {"cell": {"a": 7.338, "c": 3.03}, "sites": [["Ti", "3f", 0.4189, 0, 0], ["Ir", "2d", "1/3", "2/3", 0.5], ["In", "3g", 0.7649, 0, 0.5]], "relaxed_in": "r²SCAN", "starting_structure": "a calculated one, made by putting other elements into a structure from the Materials Project or the Crystallography Open Database and relaxing it with the learned potential PET-OMat"}, "values": {"plasma_frequency_eV": 2.05, "rms_fermi_velocity_1e5_m_per_s": 3.23, "resistivity_times_mean_free_path_1e-16_ohm_m2": 40.1, "lowest_plasma_frequency_eV": 1.62, "highest_plasma_frequency_eV": 2.7, "resistivity_times_mean_free_path_along_best_axis_1e-16_ohm_m2": 25.6, "resistivity_times_mean_free_path_along_worst_axis_1e-16_ohm_m2": 55.9}, "ground_state": {"method": "r²SCAN", "program": "dft", "energy_above_hull_meV_per_atom": 0, "magnetic_order": "none"}, "notes_on_the_results": {"notes": ["The plasma frequency is 1.62 eV in the ab plane and 2.70 along c, with a root mean square of 2.05. On their own k-mesh, these sums have 0.27 states per eV and atom at the Fermi level.", "The resistivity times λ is 55.9 × 10⁻¹⁶ Ω m² in the ab plane and 25.6 along c, with a harmonic mean of 40.1."]}, "run_times": {"this_property": ["r²SCAN single point with band energies, 2 runs (8 atoms, 351 k-points): 22 s (bands at 64 k-points) and 34 s (bands at 144 k-points) on 4 vCPUs (AMD EPYC).", "r²SCAN single point with band energies (8 atoms, 351 k-points, bands at 320 k-points): 18 s on 16 vCPUs (AMD EPYC).", "BoltzTraP2, band interpolation and Boltzmann transport, 2 runs (8 atoms, 5 bands): 5 s (64 irreducible k-points) and 5 s (144 irreducible k-points) on 4 vCPUs (AMD EPYC).", "Together these used 9.2 vCPU-minutes."]}}